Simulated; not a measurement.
{"title": "On chlorinated monoclinic HfO₂(-111), with 9.2 Cl per nm², one Hf atom takes 2 PMe₃", "sort": "ligand addition", "process": "A model of a step in thermal atomic layer etching. Materials and reagents are varied systematically, so this pair needn't be a known or workable etch.", "surface": "chlorinated monoclinic HfO₂(-111), with 9.2 Cl per nm². The reacting atom is one of the top Hf atoms, chosen for its bonds to Cl. As prepared it has 4 O and 3 Cl as neighbours, of which no Cl is terminal. But the starting surface here is a rebuilt form that a search found, 0.76 eV below the prepared one in r²SCAN+rVV10, in which the Hf atom has already come out onto the surface, 3.2 Å from its site, and has 5 Cl and 1 O as neighbours. Some O and Cl have also changed sites.", "notation": "Each energy is that of its equation's right side less the left, so it's negative where energy is released. What isn't in square brackets is a gas. PMe₃ is trimethylphosphine.", "series": [{"series": "On chlorides, heavier halides and chlorinated surfaces, a metal atom takes 2 PMe₃", "what_changes": "the surface", "here": "chlorinated monoclinic HfO₂(-111), with 9.2 Cl per nm²"}, {"series": "On surfaces of HfO₂ that end in a halide, a metal atom takes 2 PMe₃", "what_changes": "the face or the site", "here": "chlorinated monoclinic HfO₂(-111), with 9.2 Cl per nm²"}, {"series": "On chlorinated monoclinic HfO₂(-111), with 9.2 Cl per nm², one Hf atom takes 2 of a neutral base", "what_changes": "the ligand", "here": "PMe₃"}, {"series": "On chlorinated monoclinic HfO₂(-111), with 9.2 Cl per nm², one Hf atom takes one PMe₃ after another", "what_changes": "their number", "here": 2}], "method": {"slab": "The slab was cut from the bulk crystal, with 3 trilayers, of which the lowest is held. Some of the top layer's O were each exchanged for two Cl, at places that were sought with the learned potential PET-MAD and ranked in r²SCAN+rVV10. Its back has the same ending, which is held too. For this record DFT relaxed all but the 42 held atoms of the slab's 120 (Hf₃₆O₆₀Cl₂₄), in a periodic cell of 11.87 by 12.09 Å at 114° (1.31 nm²) that is 30 Å high.", "dft": "Plane-wave PAW DFT in our DFT code, with a cutoff of 570 eV (around which the plane waves fade out), the Γ point alone, Gaussian smearing of 0.02 eV and a dipole correction. Each gas is one molecule in a box, at the same cutoff. Structures were converged on r²SCAN+rVV10's own forces, to 0.03 eV/Å unless a doubt says otherwise, by our optimiser, in which a learned potential only chooses the next point. Each energy is then a single point with a search for lower electronic states, magnetic ones included. The values in HSE06-D3(BJ), rev-vdW-DF2, RPBE and ωB97M-V are such single points on r²SCAN+rVV10's structures, and not those methods' own minima or saddles. RPBE has no dispersion term, so can put a state that dispersion binds, as it does a large adsorbed molecule, far too high.", "search": "Each changed surface was searched with the potential PET-MAD-S 1.6, learned from r²SCAN without spin, with D3(BJ) added, in 288 to 528 relaxations from random starts, short hot dynamics, ligands placed anew and hops of anions. Only forms in which every ligand is whole and bonded to the reacting atom, and no other metal atom has moved by over 1.6 Å, were counted. Those counts include a deeper search, from new starts and with more moves of anions, for the starting surface and the surface without its Hf atom and 4 Cl. The prepared surface stays the start unless DFT puts another form over 0.1 eV lower. The vacancy was also searched without the limit on moves, which gained 0.1 eV at most. More starts were then made from these states' forms and their relatives' (with other ligands, or more or fewer, on this slab or a like one), and most were first relaxed and ranked with a second learned potential. Such a start led DFT to the given form of [the starting surface]. This record's counts and times leave out that ranking, and the starts that weren't kept. Molecules' shapes and spins were searched with the learned potential OrbMol-v2. DFT relaxed the lowest one or few of each, and its own lowest is given. A lower form may exist."}, "known_errors": ["This sort of step hasn't been checked against measurements on surfaces.", "A search with twice the effort and another seed led DFT to a form of one of the changed surfaces over 0.1 eV lower in 11 of 46 repeated cases (by up to 1.33 eV). Those repeats were made without any deeper search. On halides, slabs with 1.5 to 2.1 times the atoms changed 12 cases' energies by 0.076 eV on average (2.1% of their mean size), and by at most 0.22. VASP, on the same structures and where it found the same total moments, changed 26 cases' energies by 0.035 eV on average (1.3% of their mean size), and by at most 0.18. A finer k-mesh changed 24 cases' energies by 0.007 eV on average (0.2% of their mean size), and by at most 0.08.", "With two or more ligands on the atom, one search alone can miss a far lower form. ", "Molecules and crystals passed our check of the changes between like cases, against measured or tabulated enthalpies, which include the vibrations that these energies lack. r²SCAN+rVV10's mean errors, with their shares of the enthalpies' mean size, were 0.17 eV (5%) for 19 sublimations of halides, 0.10 eV (9%) for 13 gaseous dimers and adducts, 0.31 eV (33%) for 9 gas reactions that each exchange two to four F for Cl (half of it from InF₃ alone) and 0.33 eV (35%) for 4 reactions that form gaseous acetylacetonates. In the first two groups its values mostly lie above the enthalpies. On r²SCAN+rVV10's structures the four shares were 4, 8, 50 and 52% in HSE06-D3(BJ); 11, 10, 39 and 46% in rev-vdW-DF2; 43, 42, 41 and 53% in RPBE; 4, 5, 35 and 24% in ωB97M-V.", "Energies are electronic ones, extrapolated to no smearing, with no zero-point, thermal or entropy terms and no spin–orbit coupling. They hold for this slab and coverage, and the slab's size wasn't varied for this case.", "These are differences between minima. No barrier was calculated, nor any decomposition of the ligands, and each gas is the one written molecule, though some would condense or form larger ones."], "doubts": ["Its Cl are crowded, as close as about 3 Å, so taking one off also releases strain."], "values": [{"quantity": "energy for the atom to leave as its plain halide", "definition": "[the starting surface] → [the surface without its Hf atom and 4 Cl] + HfCl₄", "eV": {"r²SCAN+rVV10": 2.27, "HSE06-D3(BJ)": 2.53, "rev-vdW-DF2": 1.85, "RPBE": 0.02, "ωB97M-V": 2.51}, "agreement": "The 4 methods with dispersion agree on the sign, and span 0.68 eV, or 30% of r²SCAN+rVV10's value."}, {"quantity": "energy of the whole removal from this site", "definition": "[the starting surface] + 2 PMe₃ → [the surface without its Hf atom and 4 Cl] + HfCl₄(PMe₃)₂", "eV": {"r²SCAN+rVV10": 0.18, "HSE06-D3(BJ)": 0.35, "rev-vdW-DF2": 0.02, "ωB97M-V": 0.44}}], "notes": ["In 144 relaxations, from the site as it was prepared, the potential found no minimum for the Hf atom with 1 PMe₃ on it, or for a state on the way to it. Most often a ligand was no longer bonded to the reacting atom. So the values that need it aren't given.", "In 144 relaxations, from the site as it was prepared, the potential found no minimum for the Hf atom with 2 PMe₃ on it, or for a state on the way to it. Most often a ligand was no longer bonded to the reacting atom. So the values that need it aren't given.", "Around the vacancy, 1 of the surface's own O has changed site. That state's energy includes this, on which the methods can differ much."], "states": {"about": "All of these are r²SCAN+rVV10's, unless a key names another method. An atom's number is its place in the cell, and a bonded neighbour is any atom within about 1.3 times the sum of the covalent radii. A slab's gap and edges are those of the whole thin slab at its k-points, surface states and underside included, so they aren't the material's own. Where a molecule has no bound empty level, its LUMO is a state of its box. The dipole is the whole cell's, and is positive where its positive end is on top. Numbers differ from state to state. Positions are those of the reacting atom, its ligands and their bonded neighbours, or of the atoms around a vacancy, with the vacuum along +z.", "each": [{"state": "the starting surface", "formula": "Hf₃₆O₆₀Cl₂₄", "other_starts_relaxed_by_dft_lie_higher_by_eV": [0.72, 0.72, 0.75, 0.76], "bonded_neighbours_Å": {"Hf107": "O104 2.06, Cl109 2.29, Cl110 2.34, Cl120 2.50, Cl114 2.52, Cl116 2.86"}, "bonds_that_tie_it_to_the_surface_Å": {"Hf107": [2.06, 2.5, 2.52, 2.86]}, "bader_charges_e": {"Hf107": 2.5}, "gap_eV": {"r²SCAN+rVV10": 3.55, "HSE06-D3(BJ)": 4.51}, "band_edges_from_the_vacuum_eV": {"r²SCAN+rVV10": {"highest_filled": -7.9, "lowest_empty": -4.36}, "HSE06-D3(BJ)": {"highest_filled": -8.5, "lowest_empty": -4.0}}, "dipole_e_Å": -0.1, "positions_Å": "O104 6.71 9.08 15.71; Hf107 6.29 8.54 17.65; Cl109 7.94 8.76 19.23; Cl110 4.61 7.65 19.00; Cl114 7.03 6.25 16.92; Cl116 3.93 8.69 16.04; Cl120 5.54 10.93 17.63"}, {"state": "PMe₃", "formula": "PC₃H₉", "bader_charges_e": {"P1": 1.6}}, {"state": "the surface without its Hf atom and 4 Cl", "formula": "Hf₃₅O₆₀Cl₂₀", "other_starts_relaxed_by_dft_lie_higher_by_eV": [0.0, 0.34, 0.34, 0.5], "bonded_neighbours_Å": {"Cl115": "Hf94 2.48, Hf101 2.60", "O104": "Hf88 1.93, Hf101 1.98", "Hf101": "O104 1.98, O98 1.98, O77 2.00, O93 2.15, O87 2.29, Cl115 2.60", "Hf94": "O99 2.06, O85 2.11, O82 2.12, O93 2.16, O73 2.22, Cl115 2.48, Cl111 2.68", "Cl108": "Hf59 2.53, Hf89 2.55", "Cl109": "Hf95 2.54, Hf100 2.62", "Hf89": "O105 2.04, O80 2.05, O85 2.20, O83 2.25, O71 2.34, Cl114 2.38, Cl108 2.55", "Hf88": "O104 1.93, O84 2.08, O92 2.14, O79 2.20, O72 2.24, O87 2.26, Cl113 2.69"}, "gap_eV": {"r²SCAN+rVV10": 3.48, "HSE06-D3(BJ)": 4.45}, "dipole_e_Å": 0.34, "positions_Å": "Hf88 2.24 9.04 14.48; Hf89 7.80 5.41 14.71; Hf94 8.46 9.37 14.71; Hf101 5.12 10.62 14.81; O104 3.85 9.27 15.52; Cl108 5.81 6.82 13.96; Cl109 3.71 5.14 16.27; Cl115 6.57 9.03 16.29"}, {"state": "HfCl₄(PMe₃)₂", "formula": "HfP₂C₆H₁₈Cl₄", "other_starts_relaxed_by_dft_lie_higher_by_eV": [0.12], "bonded_neighbours_Å": {"Hf1": "Cl5 2.37, Cl3 2.37, Cl4 2.41, Cl2 2.41, P6 2.79, P19 2.79"}, "bader_charges_e": {"Hf1": 2.39, "Cl2": -0.67, "Cl3": -0.65, "Cl4": -0.67, "Cl5": -0.65, "P6": 1.66, "P19": 1.66}, "homo_lumo_gap_eV": {"r²SCAN+rVV10": 4.03, "HSE06-D3(BJ)": 4.86}, "positions_Å": "Hf1 8.23 10.72 8.95; Cl2 9.33 9.30 7.35; Cl3 6.29 9.41 9.36; Cl4 8.31 12.01 10.98; Cl5 7.30 12.35 7.49; P6 10.52 12.23 8.43; C7 12.13 11.73 9.12; C8 10.87 12.36 6.65; C9 10.37 13.97 8.95; H10 12.38 10.73 8.78; H11 12.91 12.42 8.81; H12 12.07 11.73 10.21; H13 9.99 12.73 6.13; H14 11.11 11.37 6.25; H15 11.71 13.04 6.47; H16 11.23 14.55 8.62; H17 9.46 14.39 8.52; H18 10.28 14.02 10.03; P19 9.32 8.84 10.70; C20 9.19 7.13 10.08; C21 11.06 8.96 11.21; C22 8.43 8.77 12.29; H23 9.80 7.02 9.19; H24 9.51 6.42 10.84; H25 8.15 6.93 9.81; H26 11.23 9.92 11.71; H27 11.71 8.90 10.34; H28 11.32 8.16 11.91; H29 8.82 7.96 12.91; H30 8.55 9.72 12.80; H31 7.37 8.62 12.09"}, {"state": "HfCl₄", "formula": "HfCl₄", "bonded_neighbours_Å": {"Hf1": "Cl5 2.30, Cl4 2.30, Cl2 2.30, Cl3 2.30"}, "bader_charges_e": {"Hf1": 2.39, "Cl5": -0.6}}]}, "run_times": ["r²SCAN+rVV10 relaxation in our DFT code, with the learned potential PET-MAD choosing the steps, 17 runs (115 to 120 atoms): 49 to 124 s each on 16 vCPUs (AMD EPYC, AMD EPYC 9755).", "r²SCAN+rVV10 single point in our DFT code, with a search for lower electronic states, 17 runs (115 to 120 atoms): 109 to 306 s each on 16 vCPUs (AMD EPYC, AMD EPYC 9755).", "search for low forms with the learned potential PET-MAD and D3(BJ), 3 runs (115 to 120 atoms): 639 to 2,936 s each on 16 vCPUs (AMD EPYC, Intel Xeon).", "search for low forms with the learned potential PET-MAD and D3(BJ), 3 runs (115 to 120 atoms): 1,703 to 2,134 s each on 32 vCPUs (AMD EPYC, Intel Xeon).", "rev-vdW-DF2 single point in our DFT code, with a search for lower electronic states, 3 runs (115 to 120 atoms): 59 to 175 s each on 16 vCPUs (AMD EPYC, AMD EPYC 9755).", "RPBE single point in our DFT code, with a search for lower electronic states, 3 runs (115 to 120 atoms): 42 to 152 s each on 16 vCPUs (AMD EPYC, AMD EPYC 9755).", "HSE06-D3(BJ) single point in our DFT code, with a search for lower electronic states (120 atoms): 22 s on one H100.", "ωB97M-V single point in our DFT code, with a search for lower electronic states (120 atoms): 77 s on one H100.", "search for a molecule's low forms with the learned potential OrbMol-v2, 3 runs (5 to 31 atoms): 9 to 114 s each on 8 vCPUs (AMD EPYC, Intel Xeon).", "r²SCAN+rVV10 relaxation of a molecule in our DFT code, with the learned potential OrbMol-v2 choosing the steps, 4 runs (5 to 31 atoms): 17 to 71 s each on 16 vCPUs (AMD EPYC).", "r²SCAN+rVV10 single point of a molecule in our DFT code, with a search for lower electronic states, 2 runs (5 to 13 atoms): 38 to 41 s each on 8 vCPUs (AMD EPYC).", "rev-vdW-DF2 single point of a molecule in our DFT code, with a search for lower electronic states, 2 runs (5 to 13 atoms): 22 to 23 s each on 8 vCPUs (AMD EPYC).", "RPBE single point of a molecule in our DFT code, with a search for lower electronic states, 2 runs (5 to 13 atoms): 12 to 13 s each on 8 vCPUs (AMD EPYC).", "HSE06-D3(BJ) single point of a molecule in our DFT code, with a search for lower electronic states (13 atoms): 32 s on 8 vCPUs (AMD EPYC).", "ωB97M-V single point of a molecule in our DFT code, with a search for lower electronic states (13 atoms): 83 s on 8 vCPUs (AMD EPYC).", "HSE06-D3(BJ) single point in our DFT code, with a search for lower electronic states (115 atoms): 23 s on one H200.", "ωB97M-V single point in our DFT code, with a search for lower electronic states (115 atoms): 60 s on one H200.", "r²SCAN+rVV10 single point of a molecule in our DFT code, with a search for lower electronic states, 2 runs (31 atoms): 73 to 77 s each on 16 vCPUs (AMD EPYC).", "rev-vdW-DF2 single point of a molecule in our DFT code, with a search for lower electronic states (31 atoms): 50 s on 16 vCPUs (AMD EPYC).", "RPBE single point of a molecule in our DFT code, with a search for lower electronic states (31 atoms): 29 s on 16 vCPUs (AMD EPYC).", "HSE06-D3(BJ) single point of a molecule in our DFT code, with a search for lower electronic states, 2 runs (5 to 31 atoms): 12 to 22 s each on one H100.", "ωB97M-V single point of a molecule in our DFT code, with a search for lower electronic states, 2 runs (5 to 31 atoms): 16 to 33 s each on one H200.", "HSE06-D3(BJ) single point in our DFT code, with a search for lower electronic states (115 atoms): 547 s on 16 vCPUs (AMD EPYC).", "ωB97M-V single point in our DFT code, with a search for lower electronic states (115 atoms): 2,744 s on 16 vCPUs (AMD EPYC)."]}